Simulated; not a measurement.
{"formula": "Hf5VSb2", "space_group": "I4/mcm", "property": "electric field gradients and quadrupole couplings", "method": {"name": "r²SCAN", "program": "dft", "known_error": "In our tests on 74 crystals, 83 quadrupole couplings of various elements lay typically 10% from the measured ones, and within 25% four times in five, though small ones can be far off."}, "notes": ["The gradients are for atoms at rest. Vzz is the tensor's principal value of largest size. A coupling is the size of eQVzz/h, for the isotope's tabulated quadrupole moment Q (Stone, IAEA, INDC(NDS)-0833, 2021). A site's number counts its element's sites in the structure's order.", "Spin–orbit coupling is left out, which can move the gradients at and beside Hf and Sb. In our tests it moved some heavy elements' by next to nothing, and Bi's in Bi₂Se₃ by over half."], "caution": "Some of these results are doubtful; see the notes after them.", "values": {"sites": {"Hf1": {"Vzz_1e21_V_per_m2": null}, "Hf2": {"Vzz_1e21_V_per_m2": 11.3, "asymmetry": 0.3, "isotope": "177Hf", "quadrupole_coupling_size_MHz": 918, "highest_NQR_line_MHz": 195}, "V": {"Vzz_1e21_V_per_m2": -1.64, "asymmetry": 0.0, "isotope": "51V", "quadrupole_coupling_size_MHz": 2.06, "highest_NQR_line_MHz": 0.442}, "Sb": {"Vzz_1e21_V_per_m2": 14.9, "asymmetry": 0.81, "Vzz_axis": "along c", "isotope": "121Sb", "quadrupole_coupling_size_MHz": 196, "highest_NQR_line_MHz": 53.4}}}, "structure": {"cell": {"a": 11, "c": 5.558}, "sites": [["Hf", "4b", 0, 0.5, 0.25], ["Hf", "16k", 0.0737, 0.2052, 0], ["V", "4a", 0, 0, 0.25], ["Sb", "8h", 0.1625, 0.6625, 0]], "relaxed_in": "r²SCAN", "starting_structure": "a calculated one, made by putting other elements into a structure from the Materials Project or the Crystallography Open Database and relaxing it with the learned potential PET-OMat"}, "ground_state": {"method": "r²SCAN", "program": "dft", "energy_above_hull_meV_per_atom": 0, "magnetic_order": "none"}, "notes_on_the_results": {"notes": ["In 10²¹ V/m², Vzz comes out as +0.81 (asymmetry 0.00) at Hf1. That isn't given as a value, since it changes much with the k-points.", "By Löwdin's projections, Sb's p orbital along the axis of Vzz holds 1.20 electrons, and the two across it 1.26 each on average. These counts move charge from anions to cations, so they compare only between sites with like neighbours, and to about 0.03 electron. In our tests an imbalance of under 0.2 electron followed the gradient poorly.", "At Hf2 and V, a coarser mesh of k-points may change the gradient by up to a quarter, or by 0.04 × 10²¹ V/m² where it is small.", "Where the asymmetry is near 1, Vzz's sign and axis say little."]}, "run_times": {"this_property": ["r²SCAN single point with electric field gradients, 2 runs (16 atoms): 16 s (320 k-points) and 49 s (648 k-points) on 16 vCPUs (Intel Xeon).", "r²SCAN single point (16 atoms, 320 k-points): 29 s on 16 vCPUs (Intel Xeon).", "Together these used 25 vCPU-minutes."]}}